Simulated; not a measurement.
{"formula": "RbLiAcCl5", "space_group": "C2/c", "property": "orbital make-up of the electronic states", "method": {"name": "r²SCAN+rVV10, with Löwdin's projections of the states", "program": "our DFT code", "known_error": "In our tests on 61 crystals, our DFT code and VASP agreed within 0.05 eV on a centre and 1 point on a share nine times in ten, but another choice of orbitals often changes a share by 10 to 60% of itself, and typically moves a centre by 0.1 eV, or by 0.3 for an early metal's d and 0.7 for a metal's p."}, "notes": ["Our DFT code projects the states on free atoms' orbitals, made orthogonal by Löwdin's method, and our own script averages over energy, so counts and shares are approximate.", "A shell's centre is the mean energy of the middle 80% of its filled states, over all its element's atoms, and its marks are the means around their 10% and 90% points. Its count includes its share of the bonds, so a formally empty shell has one too.", "Energies are from the valence-band top, and states are counted down to −12 eV, or −17 for Rb 4p, Ac 6d and Cl 3p. A shell may have gaps between its marks, so its centre is a mean and needn't be a level. Weight in a distant band can pull a mark far out, and the centre too.", "The shares of the highest filled and the lowest empty state are means over any states that are degenerate with them. Those within 0.3 eV can differ, since a flatter band nearby can outweigh that state.", "The rest of the states lies in shells that aren't named, such as most elements' outer s, or in no orbital, as between the atoms. At the lowest empty state it is so large that the named shells are a poor description. Most metals' empty p shells aren't projected on, so their neighbours' counts and shares take in part of that weight.", "The d shell of Ac is wide enough to take in part of the neighbours' states, so its weight in the filled states can be too high.", "The f shell of Ac is empty in the free atom, so its count is mixed in from other states, and its weight in the filled states depends much on the projection.", "These states are calculated without spin–orbit coupling, which would split Rb 4p.", "The remaining notes are on the crystal's structure and ground state.", "The gap of a halide in r²SCAN+rVV10 is typically 25 to 35% too narrow, by our tests."], "structure": {"cell": {"a": 8.891, "b": 12.409, "c": 10.162, "beta": 110.32}, "sites": [["Rb", "4e", 0, 0.3651, 0.25], ["Li", "4e", 0, 0.6866, 0.25], ["Ac", "4a", 0, 0, 0], ["Cl", "4e", 0, 0.1073, 0.25], ["Cl", "8f", 0.1262, 0.2007, 0.6328], ["Cl", "8f", 0.1746, 0.4256, 0.9352]], "relaxed_in": "r²SCAN+rVV10", "starting_structure": "a calculated one from the Alexandria database"}, "values": {"filled_shells": {"Rb 4p": {"electrons_per_atom": 6.0, "centre_eV": -8.07, "lower_mark_eV": -8.1, "upper_mark_eV": -8.0}, "Ac 6d": {"electrons_per_atom": 1.5, "centre_eV": null, "lower_mark_eV": null, "upper_mark_eV": -0.6}, "Ac 5f": {"electrons_per_atom": 0.5, "centre_eV": -0.77, "lower_mark_eV": -6.1, "upper_mark_eV": -0.2}, "Cl 3p": {"electrons_per_atom": 5.5, "centre_eV": -0.75, "lower_mark_eV": -1.7, "upper_mark_eV": -0.1}}, "shares_within_0.3_eV_of_the_valence_band_top_percent": {"Cl 3p": 96, "Ac 5f": 2, "Ac 6d": 1, "the rest": 1}, "shares_within_0.3_eV_of_the_conduction_band_bottom_percent": {"Ac 6d": 63, "Cl 3p": 10, "Ac 5f": 1, "the rest": 27}, "shares_of_the_highest_filled_state_percent": {"Cl 3p": 97, "Ac 5f": 2, "the rest": 1}, "shares_of_the_lowest_empty_state_percent": {"Ac 6d": 32, "Cl 3p": 5, "the rest": 63}}, "ground_state": {"method": "r²SCAN+rVV10", "program": "our DFT code", "energy_above_hull_meV_per_atom": 130, "magnetic_order": "none"}, "notes_on_the_results": {"notes": ["Part of Ac 6d lies far down, among the s bands, which pull its lower mark down to −13.1 eV, and can pull its centre too, which comes out at −3.56 eV, so neither is given as a value.", "The highest energy at which Rb 4p holds most of the states is −8.03 eV, and the next band begins 5.55 eV above that."]}, "run_times": {"this_property": ["Our DFT code, r²SCAN+rVV10 single point with density of states (16 atoms, 48 k-points, 384-point k-mesh for the density of states): 79 s on 16 vCPUs (Intel Xeon)."]}}